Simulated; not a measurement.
{"formula": "K2NaNpBr8", "space_group": "P2/m", "property": "relaxed structure and formation energy", "method": {"name": "r²SCAN+rVV10", "program": "dft", "known_error": "On compounds of Pa to Cm in our tests, with or without rVV10, it missed over 50 measured formation enthalpies by 0.07 to 0.08 eV per atom and 147 volumes by 2.2% on average."}, "notes": ["The values with spin–orbit coupling rest on a further run, with no atom moved and the spins started along c. All the others leave it out. With Pa to Cm we haven't tested the coupling's effect on the formation energy against measurement, and it can differ much between functionals and between programs.", "The hull is built from a list of measured and predicted phases of these elements, in the same method. Most of those were relaxed by a learned potential and then loosely by DFT, which in a few left the potential's cell as it was.", "In our tests the cohesive energies of Th to Cm missed by up to 1 eV per atom.", "A label such as Br1 counts that element's sites, in the structure's order.", "The formation energy is relative to bcc K, bcc Na, α-Np and solid Br₂.", "Our list of phases has no other structure of this formula, so none was compared.", "A partly filled 5f shell has several states in r²SCAN, and a calculation can end in one that is up to 0.1 eV per atom above the lowest, with another gap and another ranking of the magnetic orders.", "The moments on neptunium are the spins alone, without the orbital moment, which opposes the spin and is usually as large or larger. The real moments on neptunium, and their order, may be quite different, or they may vanish.", "Neptunium has no stable isotope, so this crystal is radioactive.", "Its gap is called direct or indirect in the zone of the magnetic cell, which is twice as large as the crystal's primitive cell and folds its bands. r²SCAN puts the filled 5f levels of neptunium too high and the empty ones too low, so the real gap may be much wider than r²SCAN's, as it was by 1.5 to 2 eV in our tests of three dioxides.", "With spin–orbit coupling a gap in r²SCAN+rVV10 is usually too narrow, so it needn't be nearer the real one than the gap without.", "r²SCAN+rVV10 can choose the wrong magnetic order, or give one to a crystal that really has none."], "caution": "Some of these results are doubtful; see the notes after them.", "values": {"formation_energy_eV_per_atom": -1.583, "energy_above_hull_meV_per_atom": 102, "cohesive_energy_eV_per_atom": 3.23, "band_gap_eV": 1.02, "gap_is_direct": false, "least_direct_gap_eV": 1.04, "density_g_per_cm3": 3.81, "volume_Å3_per_atom": 35.5, "magnetic_order": "antiferromagnetic", "kind_of_order_is_decided_in_this_method": true, "net_moment_μB_per_formula_unit": 0.0, "formation_energy_with_spin_orbit_eV_per_atom": -1.58, "band_gap_with_spin_orbit_eV": 0.86, "dimensions_of_bonding": 3, "is_polar": false, "nearest_neighbours_Å": {"Np–Br": 2.75, "Br–Br": 2.85, "Na–Br": 2.94, "K–Br": 3.2}, "neighbours": {"K": "6 Br (2 at 3.20, 2 at 3.24 and 2 at 3.25 Å) [KBr₆ octahedron, angles 83 to 101°]", "Na": "6 Br (2 at 2.94 and 4 at 3.00 Å) [NaBr₆ octahedron, angles 78 to 102°]", "Np": "6 Br (2 at 2.75 and 4 at 2.78 Å) [NpBr₆ octahedron, angles 86 to 94°]", "Br1": "1 Br at 2.85 Å, 1 Na at 2.94 Å and 2 K at 3.25 Å", "Br2": "1 Np at 2.75 Å and 2 K at 3.20 Å", "Br3": "1 Np at 2.78 Å, 1 Na at 3.00 Å and 1 K at 3.24 Å"}, "lowest_mixture_of_other_formulas": [{"formula": "K2NpBr6", "space_group": "P2_1/c", "share_of_atoms": 0.75, "formation_energy_eV_per_atom": -1.847, "structure_is_from": "Alexandria"}, {"formula": "NaBr", "space_group": "Fm-3m", "share_of_atoms": 0.167, "formation_energy_eV_per_atom": -1.8, "structure_is_from": "the Materials Project"}, {"formula": "Br2", "share_of_atoms": 0.083}], "energy_above_that_mixture_meV_per_atom": 102}, "structure": {"cell": {"a": 6.789, "b": 8.7, "c": 7.214, "beta": 90.58}, "sites": [["K", "2i", 0, 0.248, 0], ["Na", "1g", 0.5, 0, 0.5], ["Np", "1h", 0.5, 0.5, 0.5], ["Br", "2m", 0.3356, 0, 0.1211], ["Br", "2n", 0.2956, 0.5, 0.1686], ["Br", "4o", 0.2539, 0.2672, 0.6224]], "relaxed_in": "r²SCAN+rVV10", "before_relaxation": {"source": "a calculated one from the Alexandria database", "space_group": "P2/m", "cell": {"a": 6.928, "b": 9.727, "c": 7.463, "beta": 94.4}, "sites": [["K", "2i", 0, 0.2328, 0], ["Na", "1g", 0.5, 0, 0.5], ["Np", "1h", 0.5, 0.5, 0.5], ["Br", "2m", 0.2477, 0, 0.2004], ["Br", "2n", 0.2786, 0.5, 0.1823], ["Br", "4o", 0.275, 0.3017, 0.6261]]}}, "notes_on_the_results": {"notes": ["DFT reaches this structure both by itself and after a learned potential has taken the relaxation's first steps. No distortion of lower symmetry was looked for, except any that an order of spins or orbitals brings, so the crystal may be unstable against one.", "The crystal's relaxation moved far from the starting structure.", "Through its 6 Br, Na shares edges with 2 Np. Through its 6 Br, Np shares edges with 2 Na. That count leaves out K."]}, "run_times": {"relaxation_and_ground_state": ["The learned potential PET-OMat, first guess at the structure, which DFT may not use (12 atoms): 12 s on 4 vCPUs (AMD EPYC).", "r²SCAN+rVV10 single point, 3 runs (12 atoms): from 36 s (48 k-points, light settings) to 6.6 min (24 k-points, spin-polarised) on 4 vCPUs (AMD EPYC), summing to 11 min.", "r²SCAN+rVV10 single point, 21 runs (spin-polarised): from 12 s (12 atoms, 48 k-points, light settings) to 71 s (24 atoms, 36 k-points, light settings) on 16 vCPUs (AMD EPYC), summing to 12 min.", "r²SCAN+rVV10 relaxation, with its SCF unconverged, 2 runs (12 atoms, spin-polarised): 57 s (24 k-points) and 1.7 min (36 k-points, 2 steps) on 16 vCPUs (AMD EPYC).", "r²SCAN+rVV10 relaxation, 8 runs (spin-polarised): from 26 s (12 atoms, 24 k-points, 2 steps) to 12 min (12 atoms, 36 k-points, 21 steps) on 16 vCPUs (AMD EPYC), summing to 27 min.", "r²SCAN+rVV10 single point with band energies, 3 runs (24 atoms, spin-polarised): from 40 s (8 k-points, bands at 11 k-points) to 86 s (60 k-points, bands at 26 k-points) on 16 vCPUs (AMD EPYC), summing to 3.2 min.", "r²SCAN+rVV10+SOC single point with band energies, 2 runs (24 atoms, 8 k-points): 3.8 min (bands at 11 k-points) and 24 min (with a search for the band edges over many further k-points) on 16 vCPUs (AMD EPYC).", "Together these used 20 vCPU-hours."]}}